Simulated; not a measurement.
{"reaction": "Rh(hfac)(C2H4)2 → Rh(C2H4)2 + hfac", "what": "Loss of hfac from bis(ethylene)(hexafluoroacetylacetonato)rhodium as a radical, in the gas", "ligands": {"hfac": "hexafluoroacetylacetonato", "C2H4": "ethylene"}, "about": "Each species is calculated as one uncharged molecule in vacuum, in its lowest form found, whatever its form in a real solid, liquid or vapour. Molecules are chosen to fill series, and some have never been made.", "series": ["Loss of X from Rh(C2H4)2X as a radical, in the gas"], "method": {"program": "Our DFT code, in Gaussian basis sets, with all electrons and scalar relativity (X2C).", "structures": "Shapes, conformers and spins were searched with the learned potential OrbMol-v2. The lowest few of each spin were then relaxed in PBE0-D3(BJ), which also gave the harmonic vibrations. That used x2c-TZVPPall on C and H, and the energies' basis on other atoms.", "energies": "Single points on those structures, each with a search for lower electronic states, in x2c-TZVPPall (quadruple zeta from K on) with added diffuse functions, and with no counterpoise correction. Open shells are unrestricted, and so is a singlet where that lowers it. Each species has the spin that is lowest in ωB97M-V, which is the main method. ωB97M(2) is a double hybrid. Its second-order term can fail badly for a partly filled d shell, above all in the first row.", "CCSD(T)": "On restricted Hartree–Fock orbitals, in x2c-TZVPPall, plus MP2's change on going to x2c-QZVPPall with added diffuse functions. Hf to Hg instead have cc-pwCVTZ-PP and cc-pwCVQZ-PP, with core potentials. The valence is correlated, with any shells just under it, and the rest is frozen. It isn't extrapolated to a complete basis.", "ωB97M-V in PySCF": "A repeat in a second code, PySCF, on the same structures, in def2-TZVPPD, which has core potentials beyond Kr and otherwise no relativity.", "thermal_terms": "An ideal gas at 1 bar, of rigid rotors with PBE0-D3(BJ)'s unscaled harmonic vibrations. The entropy of modes under about 100 cm⁻¹ is damped by Grimme's formula. Only one conformer counts, so entropies and free energies of floppy molecules are rough. All the methods share these terms, and the spin–orbit shift.", "charges_and_bond_orders": "Intrinsic charges and spin populations come from our DFT code's own form of intrinsic atomic orbitals, and bond orders are Wiberg–Mayer indices in similar orbitals.", "spin_orbit_coupling": "Its shift is that of self-consistent two-component PBE0, in a triple-zeta basis with spin–orbit core potentials on heavy atoms. A light degenerate radical has its first-order lowering instead, and a free F, Cl or Br atom has its hydride's shift plus that lowering (an atom's from our DFT code's built-in PBE atom)."}, "check_against_measurements": "This reaction counts as unchecked, as the check had too few cases like it. On 30 measured transition metals' bond enthalpies (nearly all to F, Cl or methyl, and none of them to Zr or Hf), ωB97M-V is off by a mean of 18 kJ/mol (4.8%), and passes the marks that were set beforehand.", "check_of_the_search": "Of 139 random reactions that were searched again, with 2.5 times the effort and other random starts, 0 of 263 species and 2 of 32 saddles came out over 4 kJ/mol lower. The largest fall in a barrier was 41 kJ/mol (13%). The reaction enthalpies moved by a mean of 0.1 kJ/mol (0.04%). That leaves out 1 whose repeat hadn't ended.", "doubts": ["Some of these results are doubtful; see the notes after them."], "products_less_reactants": {"enthalpy_at_298_K_kJ_per_mol": {"ωB97M-V": 386.8, "PBE0-D3(BJ)": 387.6, "r²SCAN-D4": 410.6, "ωB97M(2)": 424.6, "CCSD(T)": 415.5, "ωB97M-V in PySCF": 387.5}, "agreement": "The 6 values agree on its sign. They span 38 kJ/mol, or 10% of ωB97M-V's.", "its_parts_kJ_per_mol": {"ωB97M-V electronic energy": 406.0, "spin–orbit shift": -2.1, "PBE0-D3(BJ) zero-point energy": -20.4, "heating to 298 K": 3.3}, "PBE0-D3(BJ)_entropy_at_298_K_J_per_mol_K": 228, "ωB97M-V_Gibbs_energy_at_1_bar_kJ_per_mol": {"298 K": 319, "500 K": 271, "700 K": 224}, "D3(BJ)_dispersion's_part_of_PBE0's_value_kJ_per_mol": 20.9}, "the_broken_bond_in_PBE0-D3(BJ)": {"ligand": "hfac", "binds": "by 2 of its 2 possible donor atoms", "distances_Å": {"Rh–O": [2.052, 2.052]}, "sum_of_those_bonds'_orders": 0.64, "ligand's_intrinsic_charge_e": -0.58, "ligand's_Bader_charge_e": -0.69, "electronic_energy_to_part_the_unrelaxed_fragments_kJ_per_mol": 495, "their_relaxation_afterwards_kJ_per_mol": {"the rest": -56, "the ligand": -33}}, "ceilings_on_the_rate": {"method": "A rough ceiling, as no path was searched: the equilibrium constant, times the rate at which the two products would rejoin if every collision of hard spheres 5 Å across did so, and at most kT/h. A barrier to rejoining, a change of spin or the need to line up makes the real rate lower, perhaps by powers of ten. It's the forward rate alone, in the high-pressure limit, so a small molecule at a reactor's pressure can be far slower, and a surface far faster. The rates aren't checked against measurements, and an error of 10 kJ/mol changes one 8-fold at 300 °C. The methods share their entropies, whose error can be tenfold too, and isn't in the spread.", "200 °C": {"log10_of_the_rate_per_s": {"ωB97M-V": -21.1, "PBE0-D3(BJ)": -21.1, "r²SCAN-D4": -23.7, "ωB97M(2)": -25.2, "CCSD(T)": -24.2}, "spread_across_methods_in_powers_of_ten": 4.2, "in_ωB97M-V": {"set_by": "the products' parting", "ΔH_kJ_per_mol": 387, "log10_of_the_prefactor_of_exp(−ΔH/RT)_per_s": 21.6}}, "300 °C": {"log10_of_the_rate_per_s": {"ωB97M-V": -13.6, "PBE0-D3(BJ)": -13.7, "r²SCAN-D4": -15.8, "ωB97M(2)": -17.0, "CCSD(T)": -16.2}, "spread_across_methods_in_powers_of_ten": 3.4, "in_ωB97M-V": {"set_by": "the products' parting", "ΔH_kJ_per_mol": 386, "log10_of_the_prefactor_of_exp(−ΔH/RT)_per_s": 21.6}}, "400 °C": {"log10_of_the_rate_per_s": {"ωB97M-V": -8.4, "PBE0-D3(BJ)": -8.4, "r²SCAN-D4": -10.2, "ωB97M(2)": -11.3, "CCSD(T)": -10.6}, "spread_across_methods_in_powers_of_ten": 2.9, "in_ωB97M-V": {"set_by": "the products' parting", "ΔH_kJ_per_mol": 385, "log10_of_the_prefactor_of_exp(−ΔH/RT)_per_s": 21.5}}}, "species": [{"species": "Rh(hfac)(C2H4)2", "name": "bis(ethylene)(hexafluoroacetylacetonato)rhodium", "formula": "C9H9F6O2Rh", "spin": "singlet", "spins_tried": ["singlet", "triplet"], "starts_relaxed": {"by the learned potential": 38, "by DFT, until clearly higher": 5}, "in_PBE0-D3(BJ)": {"bonds_to_the_centre": [{"ligand": "hfac", "count": 1, "binds": "by 2 of its 2 possible donor atoms", "distances_Å": {"Rh–O": [2.052, 2.052]}, "sum_of_those_bonds'_orders": 0.64, "ligand's_intrinsic_charge_e": -0.58}, {"ligand": "C2H4", "count": 2, "binds": "by 2 of its 2 possible donor atoms", "distances_Å": {"Rh–C": [2.105, 2.105]}, "sum_of_those_bonds'_orders": 1.09, "ligand's_intrinsic_charge_e": -0.05}], "angles_degrees": {"C2H4–Rh–C2H4": [97], "C2H4–Rh–O": [86, 177], "O–Rh–O": [90]}, "centre's_charge_e": {"intrinsic": 0.68, "Bader": 0.7}, "dipole_moment_D": 2.38, "highest_filled_level_eV": -6.69, "orbital_gap_eV": 4.06, "zero_point_energy_kJ_per_mol": 466.1, "entropy_at_298_K_J_per_mol_K": 573, "strongest_harmonic_infrared_bands_[cm⁻¹,km/mol]": [[1198, 473], [1225, 170], [1239, 480], [1283, 443], [1688, 367]], "atoms_Å": "Rh 0.000 0.000 0.000; F 2.868 2.046 4.011; C 2.760 1.021 3.166; F 2.646 -0.094 3.889; F 3.894 0.945 2.468; C 1.563 1.155 2.212; O 1.467 0.188 1.422; C 0.752 2.281 2.322; C -0.356 2.503 1.511; C -1.175 3.785 1.728; F -2.435 3.475 2.035; F -1.190 4.511 0.610; F -0.692 4.550 2.707; O -0.814 1.789 0.589; H 0.995 3.016 3.071; C -1.864 -0.416 -0.884; C -1.061 0.250 -1.801; H -2.048 -1.479 -0.979; H -2.599 0.130 -0.303; H -1.164 1.321 -1.940; H -0.603 -0.281 -2.626; C 1.270 -1.385 -0.948; C 0.466 -2.053 -0.033; H 1.078 -1.459 -2.012; H 2.281 -1.098 -0.679; H 0.843 -2.289 0.956; H -0.367 -2.659 -0.367"}}, {"species": "Rh(C2H4)2", "name": "bis(ethylene)rhodium", "formula": "C4H8Rh", "spin": "doublet", "⟨S²⟩_in_ωB97M-V": 0.753, "starts_relaxed": {"by the learned potential": 32, "by DFT, until clearly higher": 3}, "in_PBE0-D3(BJ)": {"bonds_to_the_centre": [{"ligand": "C2H4", "count": 2, "binds": "by 2 of its 2 possible donor atoms", "distances_Å": {"Rh–C": [2.12, 2.123]}, "sum_of_those_bonds'_orders": 1.06, "ligand's_intrinsic_charge_e": -0.19}], "angles_degrees": {"C2H4–Rh–C2H4": [179]}, "centre's_charge_e": {"intrinsic": 0.38, "Bader": 0.32}, "centre's_intrinsic_spin_population": 0.98, "dipole_moment_D": 0.01, "highest_filled_level_eV": -5.44, "orbital_gap_eV": 3.18, "zero_point_energy_kJ_per_mol": 278.6, "entropy_at_298_K_J_per_mol_K": 340, "strongest_harmonic_infrared_bands_[cm⁻¹,km/mol]": [[394, 59], [947, 22], [1260, 86], [1540, 18], [3116, 16]], "atoms_Å": "Rh 0.000 0.000 0.000; C -0.716 1.284 1.532; C 0.011 0.250 2.105; H -1.801 1.257 1.521; H -0.268 2.264 1.394; H -0.496 -0.601 2.551; H 1.037 0.406 2.424; C -0.213 -1.165 -1.759; C 0.945 -0.405 -1.855; H -0.166 -2.213 -1.478; H -1.121 -0.856 -2.270; H 0.959 0.508 -2.441; H 1.915 -0.848 -1.650"}}, {"species": "hfac", "name": "the neutral radical of the hexafluoroacetylacetonato ligand", "formula": "C5HF6O2", "smiles": "[O]C(=CC(=O)C(F)(F)F)C(F)(F)F", "spin": "doublet", "⟨S²⟩_in_ωB97M-V": 0.775}], "notes_on_the_results": {"doubts": ["ωB97M-V's reaction energy is 29 kJ/mol below CCSD(T)'s 435 (both electronic), so the main value is unsure."]}, "run_times": ["search over shapes, conformers and spins, with the learned potential OrbMol-v2, 3 runs (13 to 27 atoms): 47 to 256 s each on 4 vCPUs (AMD EPYC, Intel Xeon).", "PBE0-D3(BJ) relaxations and vibrations, in our DFT code (27 atoms): 807 s on 16 vCPUs (AMD EPYC).", "single points in four functionals, with PBE0's charges and bond orders, in our DFT code (27 atoms): 345 s on 16 vCPUs (AMD EPYC).", "PBE0-D3(BJ) relaxations and vibrations, in our DFT code (13 atoms): 431 s on 4 vCPUs (AMD EPYC).", "single points in four functionals, with PBE0's charges and bond orders, in our DFT code (13 atoms): 323 s on 4 vCPUs (AMD EPYC).", "PBE0-D3(BJ) relaxations and vibrations, in our DFT code (14 atoms): 222 s on 8 vCPUs (AMD EPYC).", "single points in four functionals, with PBE0's charges and bond orders, in our DFT code (14 atoms): 73 s on 8 vCPUs (AMD EPYC).", "PBE0 single points without and with spin–orbit coupling, in our DFT code (27 atoms): 23 s on 16 vCPUs (AMD EPYC).", "CCSD(T) in a triple-zeta basis, and MP2 in a quadruple-zeta one, in our DFT code (27 atoms): 101 s on one H200.", "PBE0 single points without and with spin–orbit coupling, in our DFT code (13 atoms): 83 s on 4 vCPUs (AMD EPYC).", "CCSD(T) in a triple-zeta basis, and MP2 in a quadruple-zeta one, in our DFT code (13 atoms): 677 s on 16 vCPUs (AMD EPYC).", "PBE0 single points without and with spin–orbit coupling, in our DFT code (14 atoms): 154 s on 8 vCPUs (AMD EPYC).", "CCSD(T) in a triple-zeta basis, and MP2 in a quadruple-zeta one, in our DFT code (14 atoms): 47 s on one H100.", "PBE0-D3(BJ) single points of the two unrelaxed fragments, in our DFT code (14 atoms): 20 s on 8 vCPUs (AMD EPYC)."]}